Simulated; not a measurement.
{"formula": "FePt3Cu2", "space_group": "Cmmm", "property": "plasma frequency and Fermi velocity", "method": {"name": "r²SCAN", "program": "The DFT code and BoltzTraP2 26.3.1", "known_error": "In our tests on 28 metals, its plasma frequencies missed the measured ones by 13% in the median and were mostly too high, most of all in the magnets Fe and FeSn, at 1.7 and 2.6 times the measured."}, "notes": ["BoltzTraP2 interpolated the bands from 1938 irreducible k-points. The sums over the Fermi surface are at 300 K, without spin–orbit coupling. The plasma frequency is Drude's, unscreened. All electrons are taken to have one mean free path λ, which isn't calculated. Correlations that make electrons heavier are left out.", "These are the figures of the magnetic order that is given, and can change much with that order.", "The remaining notes are on the crystal's structure and ground state.", "r²SCAN puts the magnetic metals Cr, Fe and Co too low in energy beside many of their compounds, so one that has been made can seem unstable, most of all where that element is among its competing phases.", "r²SCAN can give a metal moments that are too large, or that the real one lacks, and can choose the wrong order."], "structure": {"cell": {"a": 3.925, "b": 11.812, "c": 7.058}, "sites": [["Fe", "4i", 0, 0.1619, 0], ["Pt", "4k", 0, 0, 0.2523], ["Pt", "8n", 0, 0.3327, 0.2451], ["Cu", "2b", 0.5, 0, 0], ["Cu", "2c", 0.5, 0, 0.5], ["Cu", "4j", 0, 0.1685, 0.5]], "relaxed_in": "r²SCAN", "starting_structure": "a calculated one from the Alexandria database"}, "values": {"plasma_frequency_eV": 3.68, "rms_fermi_velocity_1e5_m_per_s": 4.33, "resistivity_times_mean_free_path_1e-16_ohm_m2": 17.5, "lowest_plasma_frequency_eV": 3.11, "highest_plasma_frequency_eV": 4.1, "resistivity_times_mean_free_path_along_best_axis_1e-16_ohm_m2": 14.7, "resistivity_times_mean_free_path_along_worst_axis_1e-16_ohm_m2": 22.8}, "ground_state": {"method": "r²SCAN", "program": "dft", "energy_above_hull_meV_per_atom": 14, "magnetic_order": "antiferromagnetic"}, "notes_on_the_results": {"notes": ["The plasma frequency is 4.10 eV along a, 3.75 along c and 3.11 along b, with a root mean square of 3.68. On their own k-mesh, these sums have 0.38 states per eV and atom at the Fermi level.", "The resistivity times λ is 14.7 × 10⁻¹⁶ Ω m² along a, 16.8 along c and 22.8 along b, with a harmonic mean of 17.5."]}, "run_times": {"this_property": ["r²SCAN single point with band energies, 25 runs (24 atoms, 270 k-points, spin-polarised): from 46 s (bands at 50 k-points) to 2.1 min (bands at 215 k-points) on 16 vCPUs (AMD EPYC), summing to 38 min.", "BoltzTraP2, band interpolation and Boltzmann transport, 5 runs (24 atoms): from 5 s (22 bands, 50 irreducible k-points) to 33 s (24 bands, 1,938 irreducible k-points) on 4 vCPUs (AMD EPYC), summing to 62 s.", "Together these used 10 vCPU-hours."]}}